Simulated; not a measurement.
{"formula": "Gd2RhGa4Ge2", "space_group": "I4/mmm", "property": "Mössbauer parameters", "of": {"nucleus": "155Gd"}, "method": {"name": "r²SCAN", "program": "dft", "known_error": "In our tests its isomer shifts missed 17 measured ones by 0.02 mm/s on average, of a range of 0.7."}, "notes": ["The parameters are for atoms at rest. Velocities are for the γ ray of 86.5 keV. The coupling is eQVzz, for the ground level's tabulated quadrupole moment Q of +1270 mb (Stone, IAEA, INDC(NDS)-0833, 2021).", "The isomer shift is against a source in SmPd₃, from the density at the nucleus by a straight line that is fitted to the measured shifts of 17 sites. Thirteen of those sites are in closely related silicides, and none is in an oxide. In our tests on three metals, Vzz was 0.4 to 1.6 times the measured one.", "Spin–orbit coupling is left out, which can move the gradients at and beside Gd. In our tests it moved some heavy elements' by next to nothing, and Bi's in Bi₂Se₃ by over half.", "The gradients are those of the magnetic state, whose order, uneven filling of the orbitals or slight distortion can give a site a gradient or an asymmetry that the structure's symmetry forbids.", "The remaining notes are on the crystal's structure and ground state.", "r²SCAN can choose the wrong magnetic order in a metal."], "caution": "Some of these results are doubtful; see the notes after them.", "structure": {"cell": {"a": 4.248, "c": 19.487}, "sites": [["Gd", "4e", 0, 0, 0.1799], ["Rh", "2a", 0, 0, 0], ["Ga", "8g", 0, 0.5, 0.0687], ["Ge", "4e", 0, 0, 0.333]], "relaxed_in": "r²SCAN", "starting_structure": "a calculated one, made by putting other elements into a structure from the Materials Project or the Crystallography Open Database and relaxing it with the learned potential PET-OMat"}, "values": {"sites": {"Gd": {"isomer_shift_mm_per_s": 0.58, "quadrupole_coupling_mm_per_s": -0.23, "Vzz_1e21_V_per_m2": -0.53, "asymmetry": 0.67, "Vzz_axis": "towards a neighbouring Ge"}}}, "ground_state": {"method": "r²SCAN", "program": "dft", "energy_above_hull_meV_per_atom": 6, "magnetic_order": "antiferromagnetic"}, "notes_on_the_results": {"notes": ["At Gd, a coarser mesh of k-points changes the quadrupole coupling by 0.05 mm/s.", "No hyperfine field is given, since in our tests at Eu and Gd its contact part was 3 to 8 times the whole measured field."]}, "run_times": {"this_property": ["r²SCAN single point with electric field gradients, 2 runs (18 atoms, spin-polarised): 2.5 min (288 k-points) and 4.5 min (600 k-points) on 16 vCPUs (Intel Xeon)."]}}